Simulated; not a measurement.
{"property": "core-level binding energies and their shifts (XPS)", "surface": "bare MgO(100)", "species": "Si(OEt)4 (tetraethoxysilane), adsorbed whole. Its Si is bonded to 1 O of the surface; 4 of its O are each bonded to 1 Mg of the surface.", "structure_from": "r²SCAN+rVV10 in our DFT code relaxed it, after a search with a learned potential. It's the lowest structure found in which the adsorbate stays whole, and its reactions, which may lead lower, weren't searched for. In that functional it lies at -2.18 eV from the clean slab and the free adsorbate.", "series": ["Core levels after adsorption of the compounds SiX4 on bare MgO(100), changing the ligands", "Core levels after adsorption of Si(OEt)4 on bare oxides, changing the oxide"], "slab": "The slab was cut from the bulk crystal, with 3 planes, of which the lowest is held. Its back is bare and relaxed. Here its cell has 48 Mg, 52 O, Si, 8 C and 20 H in all, on 1.41 nm², which makes 0.71 of the added species per nm².", "definition": "A binding energy is the energy that takes one electron out of that atom's core shell, with the other electrons relaxed and the nuclei held, as in the main line of an X-ray photoelectron spectrum (XPS). It counts from the clean face's vacuum level, with the substrate's own lines held where they are on the clean face, as spectra are aligned in practice. A measured spectrum counts from the sample's Fermi level, and so lies several eV lower, so it's the distances between the lines here, the substrate's included, that compare with one. A shift is this line less the other, so that a positive one is a higher binding energy. Its initial-state part is the change in the depth of the shell's Kohn–Sham level without a hole, and its final-state part is the rest, which is negative where the hole is better screened. Satellites, multiplets and vibrations are left out.", "method": "Plane-wave PAW DFT in VASP 6.6.1, in r²SCAN, HSE06 and PBEsol, all on that one structure, with a cutoff of 450 eV, real-space projectors, Gaussian smearing of 0.05 eV, the Γ point, and the Coulomb kernel cut off across the vacuum. The PAW files are Mg_GW, O, Si_GW, C and H. Each energy is the difference of two self-consistent total energies, with and without the hole (ΔSCF). The hole is spherical and has no spin, and the rest of the core is frozen. The runs have no spin. The electron leaves the slab. Our own classical correction turns the thin slab, with a hole in every cell, into a thick solid with one hole. It treats the hole as a charge in a layered dielectric (after Komsa and Pasquarello, Phys. Rev. Lett. 110, 095505, 2013), whose permittivity is the slab's own answer to a field in r²SCAN. With a hole the bands' fillings are held, with few or no empty bands, so VASP's warnings of too few bands and of their order are expected. The energy is minimised until a step gains under 3 meV, or for at most 16 steps (twice, if those still gain over 30), in PBEsol from the ground state's orbitals, and then in each other functional from the last one's. That aims at the state which grows out of the ground state, though where the hole pulls an empty level down, electrons can drift into it. Charges are Bader's, from critic2, and count the hole's own. They're only a rough guide to a shift, since a hole makes its atom's basin swell, and the border between two atoms of one element moves easily. So a species' gain of Bader electrons overstates what the hole draws from the slab, most of all where its atom is bonded to the surface. A bond here is a distance within about 0.4 Å of the sum of two covalent radii.", "scale": "The calculation gives only differences, so each functional is made to match one measured line of each element, which no shift depends on: Si 2p3/2 at 107.1 eV in SiH4 gas (our estimate from the 107.3 eV that Ozaki et al., 2016 give for Si 2p, which we take for the doublet's centre); O 1s at 539.9 eV in H2O gas (as given by Ozaki et al., 2016); C 1s at 290.84 eV in CH4 gas (as given by Wang and Chong, 2025); Mg 2p3/2 at 49.5 eV from the Fermi level in magnesium (as given by the X-Ray Data Booklet), with HSE06 made to match r²SCAN on MgCp2 gas instead. ", "known_errors": "Our lab check was on OH, water and small molecules on oxides, half of them on TiO₂. r²SCAN missed 14 measured shifts between two lines of one element in one sample by 0.30 eV on average, or 11% of their mean size (HSE06 by 0.31 eV and PBEsol by 0.29 eV), and by 1.1 at most, and had the right sign in 14 of the 14 of 0.2 eV or more. It missed 4 distances between lines of unlike elements by 0.34 eV on average, or 0.16% (HSE06 by 0.26 eV and PBEsol by 0.53 eV), and by 0.5 at most. That met our own marks. It had no case like this one, with such a species on this sort of substrate, so these values' errors may be larger. The scale of Mg is set in a metallic crystal, and carries over to other materials less well. On such scales r²SCAN's binding energies of gases were off from measurements by -0.1 to +0.1 eV for Sn, -1.2 to -0.3 eV for Ti, -1.1 to -0.3 eV for Cr, +0.3 to +0.4 eV for Fe and +0.2 to +0.9 eV for Co (at most 0.3%), and no other element was tested. A distance between such a line and another element's has that error too, and shifts between like compounds should be surer. On the molecules by which we chose the PAW files, r²SCAN's shifts differed on average from those of all-electron PySCF, whose whole core relaxes, by 0.18 eV for Si (7%; 6 molecules; 0.11 eV in the final-state part alone), 0.03 eV for O (2%; 8 molecules; 0.05 eV in the final-state part alone), 0.05 eV for C (1%; 10 molecules; 0.03 eV in the final-state part alone) and 0.29 eV for Mg (12%; 4 molecules; 0.07 eV in the final-state part alone). In tests on a few insulators and semiconductors, a line moved by 0.03 eV on average and 0.16 at most with the holes twice as far apart, at the same coverage (21 holes, in PBEsol); by 0.03 eV on average and 0.10 at most with a thicker slab (9 holes, in PBEsol); by 0.01 eV on average and 0.08 at most with a finer k-mesh (15 holes, in PBEsol); by 0.03 eV on average and 0.13 at most with a cutoff of 600 eV and exact projectors (9 holes, in r²SCAN). Between our thin slabs of one compound, the distance of the substrate's own lines from each other varies by up to about 0.4 eV (0.7 in SrTiO₃). No shift of a surface species from a free molecule was checked against measurements, and such a one also has the error of the face's vacuum level. The lines are for this coverage, and include the field of the species in the other cells. In three PBEsol tests outside metals, a quarter of the coverage moved a line by 0.14 to 0.37 eV, or 14 to 27% of the species' change to the vacuum level. A line also depends on its structure: bonds 0.02 Å shorter moved one molecule's Hf 4f by 0.22 eV.", "substrate": {"about": "Its own lines are of a hole on one atom near the clean slab's middle, which is only 2 Å under its outermost atoms, moved by their initial-state shifts to the mean of that element's atoms there.", "binding_energy_eV": {"Mg 2p3/2": {"r²SCAN": 53.14, "HSE06": 53.14, "PBEsol": 53.01}, "O 1s": {"r²SCAN": 533.87, "HSE06": 533.69, "PBEsol": 534.04}}, "electronic_permittivity_in_the_slab's_middle_in_r²SCAN": 3.1, "change_of_the_vacuum_level_from_the_clean_face's_in_r²SCAN_eV": -0.35}, "lines": [{"line": "Si 2p3/2", "atom": "Si1", "which_is": "Si in Si(OEt)4, bonded to 4 O, and to O of the surface", "atoms_like_it_with_itself": 1, "bond_lengths_ang": {"O": [1.74, 1.74, 1.74, 1.74], "surface O": [1.67]}, "height_over_the_clean_face's_outermost_heavy_atom_ang": 1.9, "binding_energy_eV": {"r²SCAN": 107.12, "HSE06": 107.12, "PBEsol": 106.91}, "shifts": [{"from": "free Si(OEt)4's Si bonded to 4 O", "eV": {"r²SCAN": -0.39, "HSE06": -0.42, "PBEsol": -0.45}, "initial-state_part_in_r²SCAN_eV": 0.78, "final-state_part_in_r²SCAN_eV": -1.17}], "in_r²SCAN": {"bader_charge_without_and_with_the_hole_e": [3.19, 3.28], "species'_gain_of_bader_electrons_with_the_hole": 0.24, "correction_for_the_hole's_images_already_included_eV": 2.2}}, {"line": "O 1s", "atom": "O2", "which_is": "O in Si(OEt)4, bonded to C and Si, and to Mg of the surface", "atoms_like_it_with_itself": 4, "bond_lengths_ang": {"C": [1.43], "Si": [1.74], "surface Mg": [2.18]}, "height_over_the_clean_face's_outermost_heavy_atom_ang": 2.2, "binding_energy_eV": {"r²SCAN": 536.44, "HSE06": 536.36, "PBEsol": 536.53}, "shifts": [{"from": "the substrate's own line", "eV": {"r²SCAN": 2.57, "HSE06": 2.67, "PBEsol": 2.49}, "initial-state_part_in_r²SCAN_eV": 2.07, "final-state_part_in_r²SCAN_eV": 0.5}, {"from": "free Si(OEt)4's O bonded to C and Si", "eV": {"r²SCAN": -1.12, "HSE06": -1.18, "PBEsol": -1.13}, "initial-state_part_in_r²SCAN_eV": -0.05, "final-state_part_in_r²SCAN_eV": -1.07}], "in_r²SCAN": {"bader_charge_without_and_with_the_hole_e": [-1.39, -0.81], "species'_gain_of_bader_electrons_with_the_hole": 0.12, "range_of_the_like_atoms'_initial-state_shifts_from_this_one_eV": [-0.03, 0.03], "correction_for_the_hole's_images_already_included_eV": 2.23}}, {"line": "C 1s", "atom": "C3", "which_is": "C in Si(OEt)4, bonded to 2 H, O and C", "atoms_like_it_with_itself": 4, "bond_lengths_ang": {"H": [1.09, 1.1], "O": [1.43], "C": [1.51]}, "height_over_the_clean_face's_outermost_heavy_atom_ang": 3.0, "binding_energy_eV": {"r²SCAN": 290.98, "HSE06": 291.0, "PBEsol": 290.93}, "shifts": [{"from": "free Si(OEt)4's C bonded to 2 H, O and C", "eV": {"r²SCAN": -1.02, "HSE06": -1.04, "PBEsol": -1.06}, "initial-state_part_in_r²SCAN_eV": -0.03, "final-state_part_in_r²SCAN_eV": -0.99}], "in_r²SCAN": {"bader_charge_without_and_with_the_hole_e": [0.56, -0.57], "species'_gain_of_bader_electrons_with_the_hole": 0.11, "range_of_the_like_atoms'_initial-state_shifts_from_this_one_eV": [-0.01, 0.24], "correction_for_the_hole's_images_already_included_eV": 2.3}}, {"line": "C 1s", "atom": "C4", "which_is": "C in Si(OEt)4, bonded to 3 H and C", "atoms_like_it_with_itself": 4, "bond_lengths_ang": {"H": [1.09, 1.09, 1.09], "C": [1.51]}, "height_over_the_clean_face's_outermost_heavy_atom_ang": 3.4, "binding_energy_eV": {"r²SCAN": 289.66, "HSE06": 289.67, "PBEsol": 289.63}, "shifts": [{"from": "free Si(OEt)4's C bonded to 3 H and C", "eV": {"r²SCAN": -0.77, "HSE06": -0.78, "PBEsol": -0.81}, "initial-state_part_in_r²SCAN_eV": 0.11, "final-state_part_in_r²SCAN_eV": -0.88}], "in_r²SCAN": {"bader_charge_without_and_with_the_hole_e": [0.06, -1.11], "species'_gain_of_bader_electrons_with_the_hole": 0.1, "range_of_the_like_atoms'_initial-state_shifts_from_this_one_eV": [-0.04, 0.22], "correction_for_the_hole's_images_already_included_eV": 2.33}}, {"line": "Mg 2p3/2", "atom": "Mg5", "which_is": "surface Mg bonded to 5 O, and to O of the species", "atoms_like_it_with_itself": 4, "bond_lengths_ang": {"O": [2.02, 2.12, 2.13, 2.15, 2.22], "species O": [2.17]}, "height_over_the_clean_face's_outermost_heavy_atom_ang": 0.1, "binding_energy_eV": {"r²SCAN": 53.75, "HSE06": 53.8, "PBEsol": 53.61}, "shifts": [{"from": "the substrate's own line", "eV": {"r²SCAN": 0.61, "HSE06": 0.66, "PBEsol": 0.6}, "initial-state_part_in_r²SCAN_eV": 0.46, "final-state_part_in_r²SCAN_eV": 0.15}], "in_r²SCAN": {"bader_charge_without_and_with_the_hole_e": [1.68, 2.29], "correction_for_the_hole's_images_already_included_eV": 2.02}}, {"line": "O 1s", "atom": "O6", "which_is": "surface O bonded to 5 Mg, and to Si of the species", "atoms_like_it_with_itself": 1, "bond_lengths_ang": {"Mg": [2.22, 2.22, 2.23, 2.24, 2.35], "species Si": [1.67]}, "height_over_the_clean_face's_outermost_heavy_atom_ang": 0.2, "binding_energy_eV": {"r²SCAN": 535.68, "HSE06": 535.53, "PBEsol": 535.75}, "shifts": [{"from": "the substrate's own line", "eV": {"r²SCAN": 1.81, "HSE06": 1.84, "PBEsol": 1.71}, "initial-state_part_in_r²SCAN_eV": 1.61, "final-state_part_in_r²SCAN_eV": 0.2}], "in_r²SCAN": {"bader_charge_without_and_with_the_hole_e": [-1.68, -0.96], "correction_for_the_hole's_images_already_included_eV": 2.07}}], "agreement_of_the_functionals": {"shifts_whose_sign_they_agree_on": 7, "shifts_whose_sign_they_disagree_on": 0, "their_mean_span": "0.08 eV, or 7% of the shifts' mean size"}, "clean_face's_top_atoms'_binding_energies_in_r²SCAN_eV": ["O bonded to 5 Mg, 0.0 Å deep: 533.71", "Mg bonded to 5 O, 0.0 Å deep: 53.87"], "structure": {"about": "In Å, with z along the outward normal. The atoms with lines are numbered, and the rest of the species and the slab's nearest atoms follow.", "cell_ang": [[11.866, 0.0, 0.0], [0.0, 11.866, 0.0], [0.0, 0.0, 20.0]], "atoms": ["Si1 0.00 0.00 0.00", "O2 -1.19 1.23 0.30", "C3 -1.08 2.37 1.14", "C4 2.42 -2.89 1.51", "Mg5 1.55 -1.57 -1.83", "O6 -0.03 -0.01 -1.67", "C -2.46 2.85 1.52", "H -3.00 2.07 2.06", "H -3.04 3.09 0.62", "H -2.40 3.73 2.15", "H -0.50 2.12 2.03", "H -0.52 3.16 0.61", "C 1.04 -2.37 1.13", "O 1.19 -1.23 0.28", "H 2.33 -3.77 2.14", "H 2.97 -3.15 0.61", "H 2.98 -2.13 2.05", "H 0.45 -3.13 0.62", "H 0.49 -2.09 2.04", "C -3.56 -1.23 1.07", "C -2.09 -1.21 1.42", "O -1.26 -1.18 0.28", "H -4.17 -1.27 1.98", "H -3.83 -0.33 0.51", "H -3.79 -2.12 0.48", "H -1.88 -0.33 2.05", "H -1.84 -2.10 2.01", "C 2.16 0.94 2.50", "C 2.44 1.07 1.02", "O 1.23 1.20 0.27", "H 1.55 0.06 2.71", "H 3.09 0.84 3.06", "H 1.63 1.82 2.88", "H 3.01 1.98 0.82", "H 3.01 0.21 0.66", "O 2.97 -3.00 -1.90", "O 2.96 0.00 -1.93", "O -0.03 -3.00 -1.92", "O 1.44 -1.48 -3.97", "Mg -1.61 -1.58 -1.80", "Mg 1.54 1.57 -1.83", "Mg -1.61 1.56 -1.81", "Mg -0.03 -0.01 -4.02", "O -3.03 2.99 -1.90", "O -0.03 2.99 -1.92", "O -3.02 0.00 -1.93", "Mg -4.49 -1.48 -1.94", "O -3.03 -3.01 -1.90", "Mg 4.44 -1.48 -1.95", "Mg 1.45 -4.47 -1.95", "O 2.97 2.99 -1.90", "Mg 2.94 -2.97 -4.01", "Mg -0.03 -2.96 -3.99", "Mg 2.93 0.00 -3.99", "Mg -1.51 4.46 -1.95", "O -1.50 -1.48 -3.97", "O -1.50 1.47 -3.97", "O 1.44 1.47 -3.97", "Mg -4.50 1.48 -1.95"]}, "run_times": ["the ground state of a slab in VASP, in PBEsol and then r²SCAN and then HSE06, with its answer to a field (129 atoms): 820 s on 16 vCPUs (AMD EPYC).", "a core hole of a slab in VASP, in PBEsol and then r²SCAN and then HSE06, 6 runs (129 atoms): 395 to 606 s each on 16 vCPUs (AMD EPYC, Intel Xeon)."]}